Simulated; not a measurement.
{"formula": "Ba3NiRuIrO9", "space_group": "P-3m1", "property": "Mössbauer parameters", "of": {"nucleus": "193Ir"}, "method": {"name": "r²SCAN", "program": "dft", "known_error": "These runs use the DFT code's usual PAW data, as the ground state did."}, "notes": ["The hyperfine field rests on the calculated magnetic order, leaves out its orbital and dipolar parts, which can be as large, and isn't given as a value. It has hardly been tested at this nucleus, and may be several times off.", "Spin–orbit coupling is left out, which can move the gradients at and beside Ir. In our tests it moved some heavy elements' by next to nothing, and Bi's in Bi₂Se₃ by over half.", "The gradients are those of the magnetic state, whose order, uneven filling of the orbitals or slight distortion can give a site a gradient or an asymmetry that the structure's symmetry forbids.", "The gradient at Ir depends on how its open d shell is filled, which spin–orbit coupling, left out here, can change. In our tests on four salts of Fe with nearly degenerate d orbitals, the splittings were mostly 1.6 to 3 times too large.", "The remaining notes are on the crystal's structure and ground state.", "The magnetic orders were compared without spin–orbit coupling, which is strong on Ru and Ir, and can change which is lowest.", "r²SCAN+U can choose the wrong magnetic order, or give one to a crystal that really has none."], "caution": "The crystal's structure or ground state is in some doubt; see the notes after the results.", "structure": {"cell": {"a": 5.757, "c": 14.21}, "sites": [["Ba", "2c", 0, 0, 0.2485], ["Ba", "2d", "1/3", "2/3", 0.0858], ["Ba", "2d", "1/3", "2/3", 0.4119], ["Ni", "1a", 0, 0, 0], ["Ni", "1b", 0, 0, 0.5], ["Ru", "2d", "1/3", "2/3", 0.6533], ["Ir", "2d", "1/3", "2/3", 0.8433], ["O", "6i", 0.1712, 0.8288, 0.5824], ["O", "6i", 0.1706, 0.8294, 0.9176], ["O", "6i", 0.4848, 0.5152, 0.7492]], "relaxed_in": "r²SCAN+U (U = 2.4 eV on Ni)", "starting_structure": "a calculated one from the Materials Project"}, "values": {"sites": {"Ir": {"isomer_shift_mm_per_s": -0.21, "quadrupole_splitting_mm_per_s": 1.63, "Vzz_1e21_V_per_m2": 10.6, "asymmetry": 0, "Vzz_axis": "along c", "contact_hyperfine_field_T": null}}}, "ground_state": {"method": "r²SCAN+U", "program": "dft", "energy_above_hull_meV_per_atom": 9, "magnetic_order": "ferrimagnetic", "kind_of_order_is_decided_in_this_method": false}, "notes_on_the_results": {"notes": ["The parameters are for atoms at rest. Velocities are for the γ ray of 73 keV. They are calculated without the U, on the structure and in the magnetic order that r²SCAN+U gave. The splitting has the sign of eQVzz, for the ground level's tabulated quadrupole moment Q of +751 mb (Stone, IAEA, INDC(NDS)-0833, 2021).", "At Ir the calculation gives a contact hyperfine field of +28.7 T, counted as positive along the crystal's net spin moment.", "By Löwdin's projections in the DFT code, Ir's d orbitals hold 6.85 electrons, and dxy + dx²−y² − (dxz + dyz)/2 − dz² is +0.19, with z along the axis of Vzz. These counts move charge from anions to cations, so they compare only between sites with like neighbours, and to about 0.03 electron. A positive imbalance makes Vzz more positive, but uneven p orbitals, which aren't counted, often outweigh it.", "The isomer shift is against Ir metal, from the density at the nucleus by a straight line that is fitted to the measured shifts of 7 sites. So few sites make the known error itself unsure, and five of them are complex ions, which we calculated in salts of our own choice.", "The remaining notes are on the crystal's structure and ground state.", "The magnetic order is undecided, since the lowest states are too close to rank with confidence.", "The Ir ions lie on a symmetry axis and, by a rough count from the net moment, may have their d level partly filled, and no run started from a Jahn–Teller distortion that alternates from ion to ion. So r²SCAN+U could have missed a gap that needs such a distortion, or an order of the orbitals or charges.", "The electrons with a U may settle in several states, and this is the lowest that a search found in this cell.", "The crystal comes out as a metal with its U, which suits insulators: a U favours moments, and an order of charges or orbitals that would open a gap can be missed.", "We don't give the band gap with spin–orbit coupling, which is in doubt."]}, "run_times": {"this_property": ["r²SCAN single point with electric field gradients (30 atoms, 243 k-points, spin-polarised): 45 s on 16 vCPUs (Intel Xeon).", "r²SCAN single point with electric field gradients on a coarser k-mesh as a check (30 atoms, 144 k-points, spin-polarised): 4.7 min on 4 vCPUs (Intel Xeon).", "r²SCAN single point (30 atoms, 36 k-points, spin-polarised): 85 s on 4 vCPUs (AMD EPYC).", "r²SCAN single point, 2 runs (30 atoms, 243 k-points, spin-polarised): 77 to 84 s each on 16 vCPUs (AMD EPYC).", "Together these used 79 vCPU-minutes."]}}